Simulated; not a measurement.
{"formula": "Rh2TeO6", "space_group": "P4_2/mnm", "property": "band gap under pressure", "method": {"name": "r²SCAN, from cells of slightly less and more volume with the shape and atoms relaxed, at 0 K", "program": "dft", "known_error": "In our tests of r²SCAN on nine mostly stiff crystals without moments, the gap's dE/d ln V was on average 1.0 eV from the measured one and its dE/dP 7 meV per GPa, though a soft crystal's error per GPa can be many times that."}, "notes": ["The remaining notes are on the crystal's structure and ground state.", "The ground state's two gaps alone don't show whether spin–orbit coupling has inverted the bands."], "caution": "Some of these results are doubtful; see the notes after them.", "values": {"gap_slope_with_pressure_meV_per_GPa": null, "gap_slope_with_log_volume_eV": null, "least_direct_gap_slope_with_log_volume_eV": null, "hydrostatic_bulk_modulus_GPa": 230}, "structure": {"cell": {"a": 4.585, "c": 9.327}, "sites": [["Rh", "4e", 0, 0, 0.3331], ["Te", "2a", 0, 0, 0], ["O", "4f", 0.3017, 0.3017, 0], ["O", "8j", 0.3094, 0.3094, 0.3373]], "relaxed_in": "r²SCAN", "starting_structure": "a calculated one from the Materials Project"}, "ground_state": {"method": "r²SCAN", "program": "dft", "energy_above_hull_meV_per_atom": 4, "band_gap_eV": 0.08, "band_gap_with_spin_orbit_eV": 0.11, "magnetic_order": "none"}, "notes_on_the_results": {"notes": ["With 1% less and more volume (steps of 0.01 in ln V), and the shape and atoms relaxed, the pressure changes by +2.36 and −2.23 GPa, which is a bulk modulus of 230 GPa. Each 1% of volume changes a by 0.39% and c by 0.21%.", "The r²SCAN gap falls under 0.05 eV, which counts as none, when stretched, so no slope is given. From the squeezed cell to the stretched one, the conduction bands begin 0.123, 0.083 and 0.042 eV above the top of the valence bands.", "Its elastic constants didn't settle whether the structure is mechanically stable, and these results are for it with its symmetry kept.", "Spin–orbit coupling may invert the bands, and these values, which leave it out, could then be far off.", "The remaining notes are on the crystal's structure and ground state.", "In r²SCAN, a gap as narrow as this crystal's is often half the real one, or less."]}, "run_times": {"this_property": ["r²SCAN relaxation in a fixed cell, 5 runs (18 atoms, 192 k-points): from 6 s (2 steps) to 14 s (5 steps) on 16 vCPUs (AMD EPYC), summing to 52 s.", "r²SCAN single point with band energies, 3 runs (18 atoms): from 10 s to 12 s (both of those: 128 k-points, bands at 74 k-points) on 16 vCPUs (AMD EPYC), summing to 32 s.", "Together these used 22 vCPU-minutes."]}}